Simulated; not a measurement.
{"formula": "Ti6SnSb", "space_group": "Pm-3", "property": "optical response and colour of a metal", "method": {"name": "r²SCAN", "program": "dft", "known_error": "In our tests on 21 metals, its reflectance near 633 nm missed the measured one by 4 percentage points in the median, but by 19 to 28 in copper, TiN and AuAl₂, and in an earlier test by 38 in VN."}, "notes": ["The spectrum is that of independent particles, without local fields or spin–orbit coupling. The free electrons' damping isn't calculated, but taken as 0.1 eV. The transitions between bands are smeared by 0.1 eV, and their lifetimes, which would smooth peaks and dips, are left out.", "A reflectance is a flat surface's at normal incidence, and the colour is that of its mirror reflection in daylight. They and ε are means over polarisations. The film is free-standing and has that mean ε, and the sunlight is AM1.5G. The sphere is far smaller than the wavelength, and a value for a range is a mean over photon energy.", "These are the figures of the magnetic order that is given, and can change much with that order. The plasma energy and colour can be far off if the moments are false.", "The lowest plasmon is taken as the first energy at which ε₁ rises through zero with an ε₂ under 2, or under 5 if that zero is sharp. The strongest peak of energy loss can lie far higher. Over 8 eV ε₁ often grazes zero, so the plasmon can be many eV wide, and another zero could have counted. Its energy hasn't been tested against measurement.", "The remaining notes are on the crystal's structure and ground state.", "r²SCAN can give a metal moments that are too large, or that the real one lacks, and can choose the wrong order."], "values": {"unscreened_plasma_energy_of_free_electrons_eV": 2.75, "lowest_plasmon_eV": 17.02, "interband_onset_eV": null, "reflectance_percent": {"450 nm": 48, "550 nm": 55, "633 nm": 56, "650 nm": 57}, "permittivity_at_633_nm": {"ε1": -1.3, "ε2": 22}, "interband_ε2": {"0.5 eV": 44, "0.75 eV": 49, "1 eV": 36, "1.25 eV": 29, "1.5 eV": 28, "2 eV": 22, "3 eV": 13, "5 eV": 7.0}, "plasmonic_quality_−ε1/ε2_at_633_nm": 0.06, "colour_CIELAB": {"L*": 78, "a*": 1, "b*": 6, "C*": 6}, "sunlight_absorbed_by_an_opaque_piece_percent": 44, "daylight_through_a_10_nm_film_percent": 25, "absorption_of_a_small_sphere_in_water_um2_per_um3": {"400 to 700 nm": 16, "700 to 1350 nm": 4.6}, "mean_interband_ε2_from_800_to_2500_nm": 37}, "structure": {"cell": {"a": 5.25}, "sites": [["Ti", "6f", 0.2489, 0, 0.5], ["Sn", "1a", 0, 0, 0], ["Sb", "1b", 0.5, 0.5, 0.5]], "relaxed_in": "r²SCAN", "starting_structure": "a calculated one from the Open Quantum Materials Database"}, "ground_state": {"method": "r²SCAN", "program": "dft", "energy_above_hull_meV_per_atom": 4, "magnetic_order": "ferromagnetic"}, "notes_on_the_results": {"notes": ["The mean ε₁ first rises through zero at 0.40 eV, but with an ε₂ of 51 that is too damped to count as a plasmon. The lowest zero that is sharp, or has little loss, is the plasmon at 17.02 eV.", "Up to 8 eV, the mean ε₂ of the transitions between bands has a local peak of 9.4 at 6.5 eV. It is already over 1 at 0.3 eV, the lowest energy that is looked at, so no onset is given. A clear window, in which it stays under 1 just above the plasmon, is looked for only where the plasmon lies under 5 eV.", "The absorption of a small sphere of it in water has no strong, clear peak between 0.5 and 5 eV, but rises to 53 μm² per μm³ by 5 eV. The sphere's plasmon needs ε₁ near −3.5 and a small ε₂."]}, "run_times": {"this_property": ["r²SCAN single point with independent-particle optics (8 atoms, 864 k-points, 127 bands, k·p interpolation between the k-points, spin-polarised): 2.2 min on 4 vCPUs (AMD EPYC)."]}}